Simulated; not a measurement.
{"title": "In(CH₃)₂* → InCH₃* + CH₃*, at a threefold atom at the trench's edge and the dimer atom that it bears (Ga–CH₃ and As–In(CH₃)₂) on GaAs(001)-β2(2×4)", "sort": "decomposition of an adsorbed fragment", "process": "epitaxy on GaAs from the vapour, or its doping, pretreatment or contamination", "equation": "In(CH₃)₂* → InCH₃* + CH₃*", "surface": "GaAs(001)-β2(2×4): two As dimers on top and one in a trench. It is clean but for the reacting site. The site is a threefold atom at the trench's edge and the dimer atom that it bears (Ga and As), of which the first bears CH₃ and the second In(CH₃)₂. In the equation, * marks a group on the surface.", "series": [{"series": "decomposition of an adsorbed fragment, as the reaction changes (crystal: GaAs; face: (001)-β2(2×4); cover of the other sites: none; site: a threefold atom at the trench's edge and the dimer atom that it bears; group's atom: the anion; other atom's group: CH₃)", "what_changes": "the reaction", "here": "In(CH₃)₂* → InCH₃* + CH₃*, at a threefold atom at the trench's edge and the dimer atom that it bears (Ga–CH₃ and As–In(CH₃)₂)"}], "method": {"slab": "The slab has 7 atomic layers, and was built at the bulk's r²SCAN+rVV10 lattice constants. Its lowest two layers are held, as is the underside's ending of H on three dangling bonds in four. The top's reconstruction and cover were chosen, and weren't tested against others. For this record DFT relaxed all but the 56 held atoms of the slab's 137 (Ga₄₄InAs₅₆C₃H₃₃), in a periodic cell of 15.97 by 15.97 Å at 90° (2.55 nm²) that is 27.5 Å high.", "dft": "Plane-wave PAW DFT in our DFT code, with a cutoff of 510 eV (around which the plane waves fade out), the single k-point (0.25, 0.25), Gaussian smearing of 0.02 eV and a dipole correction. Structures were converged on r²SCAN+rVV10's own forces, to 0.03 eV/Å unless a doubt says otherwise, by our optimiser, in which a learned potential only chooses the next point. Each energy is then a single point with a search for lower electronic states, magnetic ones included. The values in HSE06-D3(BJ), rev-vdW-DF2 and RPBE are such single points on r²SCAN+rVV10's structures, and not those methods' own minima or saddles. RPBE has no dispersion term, so can put a state that dispersion binds, as it does a large adsorbed molecule, far too high.", "search": "Paths were searched with the potential PET-MAD (PET-MAD-S 1.6, learned from r²SCAN without spin), with D3(BJ) added. From 3 choices of reacting atoms it relaxed 105 poses with the bonds half made, tried to climb from 19 of them to saddles, and drove the bonds from 10 other starts, and found 4 paths, repeats included. The choices were of these sorts: the group's CH₃ moves to a surface As atom that is bonded to its site, and its In atom bonds to a surface As atom that is bonded to its site; the group's CH₃ moves to a surface As atom that is bonded to its site, and its In atom bonds to a surface As atom that is two bonds from its site; the group's CH₃ moves to a surface As atom that is two bonds from its site, and its In atom bonds to a surface As atom that is bonded to its site. One of the lowest paths was then tried in DFT. Each saddle has a negative curvature in DFT, and was followed down on both sides. A lower path, or another reaction altogether, may exist.", "zero_point_terms": "They are harmonic, from the vibrations of 17 atoms at and around the reacting bonds, with all the others held. Each is for r²SCAN+rVV10's own states, and needn't suit a method whose value is between others.", "warnings": "The optimiser's points go through the program's interface for dynamics, which can warn of a trajectory's energy whenever the search jumps to an unrelated structure. A real change of electronic state at a given structure shows against its single point, and is then listed as a doubt."}, "known_errors": ["This sort of step missed our check against measurements. Against a barrier that we estimated from the measured lifetime of SiH₃ on Si(001) and an assumed prefactor, with zero-point terms added and the lowest of our mechanisms, r²SCAN+rVV10 was 0.34 eV too low (36% of its size). On the same structures the error was 0.34 eV (37%) in HSE06-D3(BJ), 0.53 eV (56%) in rev-vdW-DF2, 0.40 eV (43%) in RPBE.", "In 94 random steps of this kind, a second search with two to four times the tries found a path more than 0.1 eV lower, or one with no barrier, in 6, where barriers averaged 1.0 eV. Six slower ones hadn't ended, and neither search can find a mechanism that wasn't among its routes.", "On our structures, mostly of non-metals, VASP's single points repeated 133 of r²SCAN+rVV10's barriers to 0.008 eV on average (1% of their mean size), and 159 reaction energies to 0.012 eV (1%). A finer k-mesh moved such values by under 0.01 eV on average (under 1%), and by 0.17 eV at most.", "Energies are electronic ones, extrapolated to no smearing, with no zero-point, thermal or entropy terms and no spin–orbit coupling. They hold for this slab and coverage, and the slab's size wasn't varied for this case."], "doubts": ["Some of these results are doubtful; see the notes after them."], "reacting_bonds": {"site_and_mechanism": "the group's CH₃ moves to a surface As atom that is bonded to its site, and its In atom bonds to a surface As atom that is two bonds from its site", "bonds_to_form": ["C130–As6", "In129–As3"], "bonds_to_break": ["In129–C130"]}, "outcome": "One saddle was found on the path. After that the atoms had to be dragged into the product's bonding, and fell out of it when they were let go, so the path's end is no minimum.", "values": [{"quantity": "barrier, for a part of the step", "definition": "The energy of the saddle less that of the surface before the step.", "eV": {"r²SCAN+rVV10": 2.26, "HSE06-D3(BJ)": 2.33, "rev-vdW-DF2": 1.96, "RPBE": 1.97}, "agreement": "The slab's 3 methods with dispersion span 0.37 eV, or 16% of r²SCAN+rVV10's value.", "zero_point_term_to_add_eV": {"r²SCAN+rVV10": -0.04}}, {"quantity": "reaction energy to the lowest product found", "definition": "The same equation's energy, to the lowest product of a separate search over sites and conformers, which a learned potential proposed and DFT relaxed. No path to that product was calculated. This case's series take this value. Its route or site, before it relaxed: the group's CH₃ moves to a surface As atom that is bonded to its site, and its In atom bonds to a surface As atom that is bonded to its site. In it As4 is bonded to Ga13, Ga14 and In129; As6 is bonded to C130, Ga17, Ga16 and In129; In129 is bonded to C134, As4 and As6; C130 is bonded to H131, H132, H133 and As6.", "eV": {"r²SCAN+rVV10": -0.19, "HSE06-D3(BJ)": -0.22, "rev-vdW-DF2": -0.13, "RPBE": -0.02}, "agreement": "The slab's 3 methods with dispersion agree on the sign, and span 0.09 eV, or 47% of r²SCAN+rVV10's value."}], "notes": ["Where two minima follow each other on the path, the saddle between them wasn't located. They can differ in conformation or in bonding.", "No rate is given, since the barrier or the vibrations that were calculated don't support one."], "states": {"about": "All of these are r²SCAN+rVV10's, unless a key names another method. An atom's number is its place in the cell, and a bonded neighbour is any atom within about 1.3 times the sum of the covalent radii, which at a saddle can be a mere contact. Energies count from the surface before the step, with any arriving gas far away. An imaginary wavenumber is from DFT's curvature along a direction that the optimiser's model gave, so its size is a lower limit. Bader's charges are left out where their basins were doubtful, and on a slab with covalent bonds between like atoms, where their signs can mislead. Löwdin's are on another scale, and are too positive by the electrons that their orbitals miss, as their mean shows. A slab's gap and edges are those of the whole thin slab at its k-points, surface states and underside included, so they aren't the material's own. Those points omit Γ, so they can overstate even the slab's gap, and serve only to compare states. The dipole is the whole cell's, and is positive where its positive end is on top.", "in_order": [{"state": "the surface before the step", "is": "a minimum", "energy_eV": 0.0, "lengths_Å": {"C130–As6": 3.94, "In129–As3": 2.98, "In129–C130": 2.15}, "bonded_neighbours_Å": {"As3": "Ga12 2.40, Ga13 2.55, As5 2.49, In129 2.98", "As6": "Ga17 2.39, Ga16 2.52, As4 2.50", "In129": "C130 2.15, C134 2.15, As4 2.73, As3 2.98", "C130": "H131 1.09, H132 1.09, H133 1.09, In129 2.15"}, "loewdin_charges_e": {"As3": -0.07, "As6": -0.05, "In129": 0.76, "C130": -0.76, "mean of all atoms": 0.03}, "gap_eV": {"r²SCAN+rVV10": 1.54, "HSE06-D3(BJ)": 1.97}, "band_edges_from_the_vacuum_eV": {"r²SCAN+rVV10": {"highest_filled": -4.96, "lowest_empty": -3.42}, "HSE06-D3(BJ)": {"highest_filled": -5.18, "lowest_empty": -3.21}}, "dipole_e_Å": -0.3}, {"state": "the path's start", "is": "a minimum", "energy_eV": 0.0, "lengths_Å": {"C130–As6": 3.98, "In129–As3": 2.98, "In129–C130": 2.15}}, {"state": "the saddle", "is": "a saddle", "energy_eV": 2.26, "lengths_Å": {"C130–As6": 2.22, "In129–As3": 2.81, "In129–C130": 2.68}, "angles_deg": {"In129–C130–As6": 85, "C130–In129–As3": 93}, "imaginary_wavenumber_per_cm": 136, "bonded_neighbours_Å": {"As3": "Ga12 2.41, Ga13 2.58, As5 2.49, In129 2.81", "As6": "C130 2.22, As4 2.49, Ga16 2.57, Ga17 2.79", "In129": "C134 2.14, C130 2.68, As4 2.56, As3 2.81", "C130": "H131 1.09, H133 1.09, H132 1.10, As6 2.22, In129 2.68"}, "loewdin_charges_e": {"As3": -0.09, "As6": 0.17, "In129": 0.74, "C130": -0.7, "mean of all atoms": 0.03}, "gap_eV": {"r²SCAN+rVV10": 1.06, "HSE06-D3(BJ)": 1.39}, "dipole_e_Å": 0.12}, {"state": "intermediate 1", "is": "a minimum", "energy_eV": 0.17, "lengths_Å": {"C130–As6": 1.99, "In129–As3": 4.62, "In129–C130": 7.85}, "other_bonds_since_the_reactants": "As2–In129 formed, and As4–As6 parted"}, {"state": "the path's end", "is": "no minimum, but the point to which the atoms were dragged", "energy_eV": 0.64, "lengths_Å": {"C130–As6": 1.99, "In129–As3": 3.19, "In129–C130": 7.21}, "other_bonds_since_the_reactants": "As4–As6 parted"}]}, "structures": {"about": "Positions in Å of the reacting groups and the atoms that hold them, with the vacuum along +z. The slab is periodic in its plane, so two bonded atoms may be printed a cell apart. The minima and saddles are r²SCAN+rVV10's.", "the path's start": "As3 4.16 6.79 15.53; As4 8.02 6.79 15.41; As5 4.14 9.28 15.60; As6 8.02 9.28 15.59; Ga12 2.64 6.11 13.80; Ga13 6.09 6.22 13.96; Ga16 6.08 9.82 14.08; Ga17 9.49 9.82 13.78; In129 6.33 6.18 17.46; C130 6.09 7.87 18.77; H131 6.11 8.79 18.20; H132 5.14 7.79 19.30; H133 6.90 7.88 19.50; C134 6.17 4.04 17.50", "the saddle": "As3 4.11 6.80 15.45; As4 7.94 6.50 15.28; As5 4.03 9.28 15.60; As6 7.66 8.85 16.06; Ga12 2.56 6.07 13.76; Ga13 5.99 6.16 13.81; Ga16 6.13 9.75 14.21; Ga17 9.10 9.94 13.94; In129 6.24 6.05 17.13; C130 6.60 8.56 17.99; H131 6.62 9.63 18.22; H132 5.55 8.28 18.10; H133 7.22 8.06 18.75; C134 5.63 5.12 18.97"}, "notes_on_the_results": {"doubts": ["As relaxed, the surface differs from the surface as it was built and described: it has gained 1 As–In bond.", "By intermediate 1, As4–As6 parted too. The equation doesn't show that, and the energies include it."]}, "run_times": ["relaxations with the learned potential PET-MAD and D3(BJ) (137 atoms): 76 s on 8 vCPUs (Intel Xeon).", "search for the step's paths with the learned potential PET-MAD and D3(BJ) (137 atoms): 2,135 s on 16 vCPUs (Intel Xeon).", "r²SCAN+rVV10 relaxation in our DFT code, with the learned potential PET-MAD choosing the steps, 4 runs (137 atoms): 139 to 470 s each on 16 vCPUs (AMD EPYC, Intel Xeon).", "r²SCAN+rVV10 single point in our DFT code, with a search for lower electronic states, 8 runs (137 atoms): 252 to 737 s each on 16 vCPUs (AMD EPYC, Intel Xeon).", "r²SCAN+rVV10 search for saddles and their ends in our DFT code, with the learned potential PET-MAD choosing the steps (137 atoms): 3,371 s on 16 vCPUs (AMD EPYC).", "rev-vdW-DF2 single point in our DFT code, with a search for lower electronic states, 3 runs (137 atoms): 196 to 384 s each on 16 vCPUs (AMD EPYC, AMD EPYC 9755).", "RPBE single point in our DFT code, with a search for lower electronic states, 3 runs (137 atoms): 172 to 297 s each on 16 vCPUs (AMD EPYC, Intel Xeon 6975P-C).", "a run of our DFT code that needed more memory (137 atoms): 479 s on 16 vCPUs (AMD EPYC).", "HSE06-D3(BJ) single point in our DFT code, with a search for lower electronic states (137 atoms): 1,262 s on 32 vCPUs (Intel Xeon).", "HSE06-D3(BJ) single point in our DFT code, with a search for lower electronic states, 2 runs (137 atoms): 40 to 48 s each on one H100.", "r²SCAN+rVV10 force constants by finite differences in our DFT code, 2 runs (137 atoms): 6,049 to 6,224 s each on 16 vCPUs (AMD EPYC 9755, Intel Xeon).", "search for the lowest product with the learned potential PET-MAD and D3(BJ) (137 atoms): 504 s on 16 vCPUs (AMD EPYC).", "ωB97M-V single point in our DFT code, with a search for lower electronic states (137 atoms): 135 s on one H100."]}